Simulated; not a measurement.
{"formula": "CsVF4", "space_group": "P2/c", "property": "effective masses", "method": {"name": "r²SCAN+U without spin–orbit coupling or phonons, as the bare bands' conductivity masses, averaged over each edge's carriers at 300 K", "program": "The DFT code and BoltzTraP2 26.3.1"}, "notes": ["A carrier's mass is the harmonic mean over directions.", "The distance to the next band is the least at one k-point, among the states within 0.1 eV of the edge.", "The moments are held in their order, which a real crystal may have lost at 300 K. Another order, even of nearly the same energy, can halve or double a heavy mass.", "Values are capped at 50 mₑ. A heavier mass is only rough, and the interpolation's noise can make it far too light.", "These masses can depend strongly on the U, and with the same U two codes differed by a quarter in one of our tests. Real carriers in such a crystal may hop as small polarons, which are left out.", "The remaining notes are on the crystal's structure and ground state.", "In our tests on five chlorides and bromides, the gap in r²SCAN with a U was up to 1.5 eV too narrow. We have tested no fluoride, whose gap may be several eV too narrow.", "r²SCAN+U can choose the wrong magnetic order, or give one to a crystal that really has none.", "With a U, an order of the d orbitals can distort a crystal far more than it really does."], "caution": "Some of these results are doubtful; see the notes after them.", "values": {"electron_mass_mₑ": "over 50", "electron_masses_by_direction_mₑ": {"along a": "over 50", "normal to the ab plane": "over 50", "along b": "over 50"}, "electron_density_of_states_mass_mₑ": 31, "effective_density_of_conduction_states_at_300_K_per_cm3": 4.3e+21, "distance_to_the_next_conduction_band_of_its_spin_eV": 0.0, "hole_mass_mₑ": "over 50", "hole_masses_by_direction_mₑ": {"at 17° from the normal to the bc plane": "over 50", "at 17° from c": "over 50", "along b": "over 50"}, "hole_density_of_states_mass_mₑ": 39, "effective_density_of_valence_states_at_300_K_per_cm3": 6.2e+21, "distance_to_the_next_valence_band_of_its_spin_eV": 0.0}, "structure": {"cell": {"a": 7.757, "b": 6.568, "c": 10.971, "beta": 134.73}, "sites": [["Cs", "2e", 0, 0.4513, 0.25], ["Cs", "2f", 0.5, 0.5194, 0.25], ["V", "2a", 0, 0, 0], ["V", "2d", 0.5, 0, 0], ["F", "4g", 0.014, 0.2845, 0.9848], ["F", "4g", 0.2066, 0.0284, 0.2451], ["F", "4g", 0.2952, 0.0439, 0.5402], ["F", "4g", 0.4552, 0.2841, 0.987]], "relaxed_in": "r²SCAN+U (U = 1 eV on V)", "starting_structure": "a calculated one from the Materials Project"}, "ground_state": {"method": "r²SCAN+U", "program": "dft", "energy_above_hull_meV_per_atom": 0, "magnetic_order": "antiferromagnetic", "kind_of_order_is_decided_in_this_method": false}, "notes_on_the_results": {"notes": ["Electrons: 77 mₑ along a, 240 normal to the ab plane and 21000 along b, with a harmonic mean of 170. Their density-of-states mass, with all bands and valleys, is 31.0 mₑ. At the edge's own wavevector, the next band of its spin lies 0.01 eV higher. Among the states within 0.1 eV of the edge, that vertical distance falls to zero.", "Holes: 270 mₑ at 17° from the normal to the bc plane, 290 at 17° from c and 4600 along b, with a harmonic mean of 410. Their density-of-states mass, with all bands and valleys, is 39.2 mₑ. Two bands of one spin meet at the edge.", "The gap of these bands, 1.86 eV, is well under HSE06's, 3.63, but HSE06 can overstate the gaps of such compounds, so either may be the nearer.", "The magnetic cell is twice as large as the crystal's primitive cell. That folds the bands, so the next band can be the same one, brought from another wavevector.", "A check of the slopes at some points suggests that the interpolation makes the holes about 13% too heavy.", "The remaining notes are on the crystal's structure and ground state.", "The crystal's structure is within 0.1 Å of space group Pmmn.", "The crystal's relaxation began in space group Pmmn with 24 atoms in the primitive cell, and didn't keep that symmetry.", "The magnetic order is undecided, since the lowest states are too close to rank with confidence."], "on_the_method": {"known_error": "We have no test on magnets or on bands as narrow as its electrons' and holes', whose masses depend strongly on the functional and the U, and whose real carriers often hop as small polarons."}}, "run_times": {"this_property": ["r²SCAN+U single point with band energies, 4 runs (48 atoms, 60 k-points, spin-polarised): from 1.9 min (bands at 58 k-points) to 7.0 min (bands at 320 k-points) on 16 vCPUs (AMD EPYC), summing to 17 min.", "BoltzTraP2, band interpolation and Boltzmann transport (48 atoms, 24 bands, 46 irreducible k-points): 6 s on 4 vCPUs (Intel Xeon).", "Together these used 4.5 vCPU-hours."]}}